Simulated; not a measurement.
{"formula": "RbCeCdSe3", "space_group": "Cmcm", "property": "refractive index and optical absorption", "method": {"name": "r²SCAN+rVV10 by independent particles, moved to HSE06's gap, without excitons, local fields, phonons or spin–orbit coupling", "program": "dft", "known_error": "We have no test on magnets, and in our tests on 54 other crystals with direct gaps over 1.2 eV, it missed the refractive index measured below the gap by 3% on average."}, "notes": ["Spin–orbit coupling, which is left out, splits a partly filled f shell, and may change the gap and this spectrum markedly.", "The onsets share the error of HSE06's gap. We have no test on such magnets, and in our tests on 44 magnetic insulators of 3d metals HSE06 missed the measured gap by 0.7 eV on average.", "Coordinates of k are in the reciprocal axes of the conventional cell.", "The remaining notes are on the crystal's structure and ground state.", "r²SCAN leaves the 4f electron of trivalent Ce at the Fermi level, which can make an insulator a metal. A partly filled 4f shell has several states in r²SCAN, and a calculation can end in one that is up to 0.1 eV per atom above the lowest.", "r²SCAN+rVV10 can choose the wrong magnetic order, or give one to a crystal that really has none."], "caution": "Some of these results are doubtful; see the notes after them.", "values": {"refractive_index_at_long_wavelengths": 2.12, "electronic_permittivity": 4.52, "refractive_index_at_589_nm": 2.19, "refractive_index_at_589_nm_by_polarisation": {"along a": 2.23, "along b": 2.13, "along c": 2.22}, "birefringence_at_long_wavelengths": 0.093, "birefringence_at_589_nm": 0.107, "abbe_number": 22, "onset_of_direct_absorption_at_1_per_μm_eV": 3.71, "onset_above_band_gap_eV": 0.71, "onset_of_direct_absorption_at_10_per_μm_eV": 4.78, "direct_absorption_at_589_nm_per_μm": 0, "efficiency_of_an_ideal_solar_cell_0.5_μm_thick_by_direct_absorption_percent": 1.1}, "structure": {"cell": {"a": 4.381, "b": 14.963, "c": 11.404}, "sites": [["Rb", "4c", 0, 0.2547, 0.25], ["Ce", "4a", 0, 0, 0], ["Cd", "4c", 0, 0.5383, 0.25], ["Se", "4c", 0, 0.9326, 0.25], ["Se", "8f", 0, 0.3704, 0.5557]], "relaxed_in": "r²SCAN+rVV10", "starting_structure": "a calculated one from the Open Quantum Materials Database"}, "ground_state": {"method": "r²SCAN+rVV10", "program": "dft", "energy_above_hull_meV_per_atom": 8, "magnetic_order": "antiferromagnetic", "kind_of_order_is_decided_in_this_method": false}, "notes_on_the_results": {"notes": ["Every transition is moved up by 1.98 eV, which makes the least direct gap 3.00 eV, as in HSE06. That is also its band gap. The spectrum's run in the DFT code moved the transitions up by 1.76 eV, and our own script moved them from there to HSE06's direct gap, keeping their dipoles and finding the change in ε₁ by the Kramers–Kronig relation.", "The transition across r²SCAN+rVV10's least direct gap, at the zone-boundary point k = (0.5, 0.5, 0.5), is forbidden or nearly so: its Kane energy 2|p|²/m is under 0.01 eV. The first transition at that point whose mean Kane energy is 1 eV or more lies 2.49 eV higher.", "Direct absorption that is under 1 per μm, but can still matter in a thick piece, begins at the least direct gap of 3.00 eV.", "Some polarisation reaches 1 per μm at 3.10 eV, but from 3.20 to 3.64 eV none does, and only at 3.74 eV do they all. By axis, it is first reached at 3.10 eV along a, 3.74 eV along b and 3.71 eV along c. In between, the strongest absorption falls back to 0.02 per μm, at 3.42 eV.", "Up to 10 eV, the mean ε₂, smoothed by 0.1 eV, has peaks of 8.3 at 6.3 eV and 7.2 at 8.0 eV.", "The mean indices, the absorption, its onsets and the efficiency are from n and k averaged over the three principal polarisations, whose permittivities are the eigenvalues of the complex tensor. The electronic permittivity is the mean of those eigenvalues in the static limit, and so needn't be the mean index squared.", "Sunlight (AM1.5G) offers 1.8 mA/cm² above the band gap of 3.00 eV, of which a film 500 nm thick on a mirror, with no reflection at its front, absorbs 0.5. With only the radiative loss of a perfect absorber with that gap, a film's efficiency would be 1.1%. That is as uncertain as the absorption near the edge.", "The shift exceeds the gap that it corrects, so the strength of the absorption near the edge is uncertain. Where that absorption is strong, the index is uncertain too, even at long wavelengths. In a magnet one shift for all transitions is crude, and those within an ion's own shell, which colour many such crystals, are missing. r²SCAN+rVV10 misplaces the f levels of Ce, so the transitions from or to them are unreliable.", "A weaker band lies below the main absorption, and the onset at 1 per μm may be either's.", "The remaining notes are on the crystal's structure and ground state.", "The magnetic order is undecided, since the lowest states are too close to rank with confidence.", "The gap depends on the order: in r²SCAN+rVV10 and on the same k-points, another state, with a net moment of 1.0 μB per formula unit, has a gap that is 0.06 eV narrower.", "Beside the open 4f shell of trivalent Ce, the gap in r²SCAN+rVV10 usually opens at the 4f levels, and one of this size was typically a third of HSE06's in our tests."]}, "run_times": {"this_property": ["HSE06 single point with band energies, with its SCF unconverged (12 atoms, 24 k-points, bands at 4 k-points, spin-polarised): 2.3 min on 16 vCPUs (Intel Xeon).", "HSE06 single point with band energies, 2 runs (12 atoms, 24 k-points, bands at 4 k-points, spin-polarised): 7.3 to 12 min each on 16 vCPUs.", "PBEsol+U single point, 2 runs (12 atoms, 10 k-points, spin-polarised): 2.6 to 4.5 min each on 4 vCPUs (Intel Xeon).", "PBEsol+U single point (12 atoms, 10 k-points, spin-polarised): 19 s on 16 vCPUs (Intel Xeon).", "PBEsol+U search for the lowest filling of the orbitals (12 atoms, 10 k-points, spin-polarised, light settings): 1.9 min on 4 vCPUs (Intel Xeon).", "r²SCAN+rVV10 single point with independent-particle optics, 2 runs (12 atoms, 120 k-points, spin-polarised): 84 s (1 k-point for the optics, 44 empty bands) and 52 min (90 empty bands, k·p interpolation between the k-points) on 16 vCPUs (Intel Xeon).", "Together these used 21 vCPU-hours.", "Of these, the runs added for an absorption spectrum (methods run: r²SCAN+rVV10) used 14 vCPU-hours.", "A calculation may also rest on runs that weren't added for it."]}}